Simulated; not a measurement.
{"material": "amorphous Zn₀.₆Ti₀.₄O₁.₄ on Si", "family": "amorphous insulators on silicon, germanium and other cubic channels", "design": {"channel": "Si", "host": "Zn", "guest": "Ti", "share": 0.4, "nitrogen": 0}, "what": "one periodic stack of amorphous Zn₀.₆Ti₀.₄O₁.₄ and Si(001), with two interfaces", "formula": "Ti22Zn33O93Si88", "method": "A stack is periodic, with two abrupt interfaces on Si(001), and has no native oxide, interlayer, hydrogen or fixed charge. The insulator has just enough extra anions to take the electrons of the faces' cut bonds. The insulator was melted and quenched between the faces by the learned potential PET-MAD, with every mass set to 25 u, under restraints that keep the channel whole, its back bonds free of anions, the anions apart and the film unpolarised. Then r²SCAN relaxed it for up to about eight steps at one k-point, with the channel's inner planes held, and lined up the two sides by the potentials at their atoms. The insulator's edges are medians over 6 cells of the glass alone, which PET-MAD quenched and r²SCAN relaxed. They are from PBE0 with 1/ε∞ of exact exchange, in one snapshot of PET-MAD's zero-point and 300 K vibrations. The channel's edges are HSE06's at r²SCAN's lattice, with the valence edge raised as spin–orbit coupling raises r²SCAN's. The code is our DFT code, but for the channel's lattice and spin–orbit shift and the glass's ε∞, which are VASP's.", "check_against_measurements": {"summary": "This method failed its check, against internal photoemission from one group on 12 channels and photoemission from seven groups on silicon. Between channels, a change in the insulator's conduction edge over the channel's valence edge was 0.68 eV off (root mean square), where 0.5 was allowed and predicting no change gives 0.70. A change of insulator was 0.69 eV off for electrons, against 0.64, and 0.87 for holes, against 0.92. Without silica, both were about twice as far off as predicting no change. Against internal photoemission, the conduction edges of insulators other than silica lay 0.5 eV too low on silicon, on average, and 0.5 eV too high on germanium. Barriers for holes were 0.7 eV too high on average, and Al₂O₃'s and HfO₂'s on silicon 0.9 to 2.3 eV too high. Nine of the alloy channels weren't compared, SiGe among them. The channel's gap, which the barrier for electrons subtracts, is unchecked, as are the density, the permittivity and the bonds.", "properties": {}}, "caveats": ["The potential feels no long-range field, and it sets where the ions near the interface end up, and so the interface's dipole. Melting eight pairs again in r²SCAN moved their mean barriers by up to 0.7 eV, and the standard errors leave that out.", "A stack has a gap if r²SCAN gives it over 0.3 eV at its one k-point. The others are averaged in, and the mean is unsound if they are the majority.", "By our own rule, a cell is partly crystallised if its cations' strongest Bragg peak is over half a perfect crystal's. Glassy ones have 0.15 to 0.4 of it, and some lie between.", "The hybrid's gaps of these glasses can miss those of real films by about 2 eV either way. Silica's is 9.9 eV against a measured 8.9 (Afanas'ev and Stesmans, 2000)."], "this_stack": {"electron_barrier_ev": 0.574, "hole_barrier_ev": 3.111, "r2scan_gap_at_one_k_point_ev": 0.527}, "mean_of_all_stacks": {"electron_barrier_ev": 0.514, "hole_barrier_ev": 3.17, "percent_with_a_gap": 100.0}, "partly_crystallised": false, "strongest_bragg_peak_of_the_cations": 0.277, "mean_atom_of_the_channel_faces": {"bonds_to_insulator_anions": 2.0, "bonds_to_insulator_cations": 0.0, "bonds_along_the_face": 0.0, "share_with_under_four_bonds": 0.0}, "largest_force_left_ev_angstrom": 0.034, "quench_ps": 16.2, "structure_from_learned_potential": {"lattice_angstrom": [[10.88, 0.0, 0.0], [0.0, 10.88, 0.0], [0.0, 0.0, 31.07]], "sites_fractional": [["Si", 0.0323, 0.018, 0.4364], ["Si", 0.2357, 0.2303, 0.4358], ["Si", 0.962, 0.4958, 0.437], ["Si", 0.2813, 0.7708, 0.4377], ["Si", 0.4804, 0.9909, 0.4397], ["Si", 0.7876, 0.2593, 0.4402], ["Si", 0.5395, 0.5203, 0.4503], ["Si", 0.7246, 0.7479, 0.4356], ["Si", 0.1229, 0.3851, 0.3985], ["Si", 0.376, 0.126, 0.3921], ["Si", 0.1329, 0.8706, 0.3937], ["Si", 0.3878, 0.6175, 0.3998], ["Si", 0.6302, 0.3715, 0.4011], ["Si", 0.8845, 0.1217, 0.3936], ["Si", 0.6177, 0.8847, 0.3934], ["Si", 0.8619, 0.6315, 0.3913], ["Si", 0.0052, 0.2552, 0.3511], ["Si", 0.2512, 1.0, 0.3491], ["Si", 0.0001, 0.7504, 0.3506], ["Si", 0.2534, 0.5027, 0.3534], ["Si", 0.5045, 0.2546, 0.3523], ["Si", 0.7515, 0.0019, 0.3507], ["Si", 0.4986, 0.7485, 0.3513], ["Si", 0.744, 0.4957, 0.3506], ["Si", 0.125, 0.125, 0.3064], ["Si", 0.375, 0.375, 0.3064], ["Si", 0.125, 0.625, 0.3064], ["Si", 0.375, 0.875, 0.3064], ["Si", 0.625, 0.125, 0.3064], ["Si", 0.875, 0.375, 0.3064], ["Si", 0.625, 0.625, 0.3064], ["Si", 0.875, 0.875, 0.3064], ["Si", 0.0, 0.0, 0.2626], ["Si", 0.25, 0.25, 0.2626], ["Si", 0.0, 0.5, 0.2626], ["Si", 0.25, 0.75, 0.2626], ["Si", 0.5, 0.0, 0.2626], ["Si", 0.75, 0.25, 0.2626], ["Si", 0.5, 0.5, 0.2626], ["Si", 0.75, 0.75, 0.2626], ["Si", 0.125, 0.375, 0.2188], ["Si", 0.375, 0.125, 0.2188], ["Si", 0.125, 0.875, 0.2188], ["Si", 0.375, 0.625, 0.2188], ["Si", 0.625, 0.375, 0.2188], ["Si", 0.875, 0.125, 0.2188], ["Si", 0.625, 0.875, 0.2188], ["Si", 0.875, 0.625, 0.2188], ["Si", 0.0, 0.25, 0.1751], ["Si", 0.25, 0.0, 0.1751], ["Si", 0.0, 0.75, 0.1751], ["Si", 0.25, 0.5, 0.1751], ["Si", 0.5, 0.25, 0.1751], ["Si", 0.75, 0.0, 0.1751], ["Si", 0.5, 0.75, 0.1751], ["Si", 0.75, 0.5, 0.1751], ["Si", 0.125, 0.125, 0.1313], ["Si", 0.375, 0.375, 0.1313], ["Si", 0.125, 0.625, 0.1313], ["Si", 0.375, 0.875, 0.1313], ["Si", 0.625, 0.125, 0.1313], ["Si", 0.875, 0.375, 0.1313], ["Si", 0.625, 0.625, 0.1313], ["Si", 0.875, 0.875, 0.1313], ["Si", 0.9988, 0.9975, 0.0878], ["Si", 0.2527, 0.2512, 0.0873], ["Si", 0.9976, 0.4994, 0.0872], ["Si", 0.2475, 0.7533, 0.0859], ["Si", 0.4977, 0.9983, 0.0863], ["Si", 0.7469, 0.2544, 0.0877], ["Si", 0.492, 0.5026, 0.0866], ["Si", 0.7499, 0.7511, 0.087], ["Si", 0.13, 0.3795, 0.0445], ["Si", 0.3708, 0.1232, 0.0418], ["Si", 0.1148, 0.872, 0.0408], ["Si", 0.3683, 0.6275, 0.0408], ["Si", 0.6143, 0.3738, 0.0436], ["Si", 0.8731, 0.125, 0.0465], ["Si", 0.6221, 0.871, 0.0423], ["Si", 0.8692, 0.6212, 0.0429], ["Si", 0.0153, 0.2368, 0.0059], ["Si", 0.2173, 0.0235, 0.0001], ["Si", 0.0072, 0.7231, 0.9963], ["Si", 0.2244, 0.5213, 0.9958], ["Si", 0.5221, 0.2211, 0.9988], ["Si", 0.7347, 0.0164, 0.0023], ["Si", 0.5116, 0.733, 0.9965], ["Si", 0.714, 0.5216, 0.0014], ["O", 0.9956, 0.5402, 0.802], ["O", 0.7018, 0.5269, 0.8467], ["O", 0.6218, 0.2355, 0.8319], ["O", 0.4363, 0.1154, 0.6684], ["Zn", 0.5278, 0.8754, 0.758], ["Ti", 0.5923, 0.5194, 0.6489], ["O", 0.8063, 0.6566, 0.793], ["O", 0.2197, 0.5669, 0.6807], ["O", 0.6755, 0.855, 0.7991], ["O", 0.7866, 0.44, 0.6333], ["O", 0.3451, 0.2103, 0.8008], ["Zn", 0.2551, 0.3375, 0.5324], ["O", 0.9778, 0.6557, 0.6204], ["Zn", 0.3662, 0.1064, 0.5134], ["O", 0.2629, 0.906, 0.8678], ["O", 0.4584, 0.5915, 0.6728], ["Ti", 0.5288, 0.2425, 0.8936], ["O", 0.8376, 0.2988, 0.7], ["O", 0.7872, 0.7556, 0.8847], ["Ti", 0.6944, 0.7049, 0.8381], ["Zn", 0.7308, 0.7903, 0.6887], ["O", 0.7601, 0.4563, 0.9577], ["O", 0.5316, 0.7117, 0.8451], ["O", 0.4593, 0.7895, 0.953], ["O", 0.8814, 0.3135, 0.8249], ["O", 0.779, 0.19, 0.4878], ["Zn", 0.3242, 0.6868, 0.6462], ["O", 0.1526, 0.4232, 0.8586], ["Ti", 0.2238, 0.3914, 0.6751], ["Ti", 0.0655, 0.7865, 0.6009], ["Zn", 0.1073, 0.0746, 0.9198], ["Ti", 0.7934, 0.1745, 0.853], ["O", 0.5746, 0.1936, 0.7476], ["Zn", 0.8063, 0.4933, 0.7081], ["Zn", 0.2542, 0.8656, 0.7665], ["Zn", 0.1324, 0.0679, 0.573], ["O", 0.1017, 0.2482, 0.7942], ["Zn", 0.7491, 0.2425, 0.7524], ["Zn", 0.3774, 0.8783, 0.5737], ["Zn", 0.5981, 0.6649, 0.5497], ["Zn", 0.0467, 0.5801, 0.6695], ["Ti", 0.4992, 0.1474, 0.7973], ["O", 0.2245, 0.7312, 0.484], ["O", 0.3912, 0.7514, 0.7654], ["O", 0.6854, 0.1024, 0.641], ["O", 0.7839, 0.0101, 0.8685], ["O", 0.7055, 0.6195, 0.68], ["O", 0.8029, 0.1044, 0.7901], ["O", 0.017, 0.9376, 0.8936], ["Zn", 0.8462, 0.5563, 0.5919], ["O", 0.5088, 0.4739, 0.4985], ["O", 0.0505, 0.3907, 0.6511], ["O", 0.1308, 0.1269, 0.4471], ["Ti", 0.9567, 0.6994, 0.7688], ["Zn", 0.8788, 0.7161, 0.5107], ["O", 0.3786, 0.8645, 0.6544], ["Ti", 0.2867, 0.0684, 0.841], ["Zn", 0.3173, 0.6417, 0.5324], ["Ti", 0.2445, 0.9563, 0.6673], ["O", 0.7846, 0.8284, 0.4751], ["O", 0.2481, 0.9828, 0.9512], ["O", 0.7142, 0.2539, 0.9025], ["Ti", 0.8164, 0.9358, 0.7882], ["Ti", 0.8338, 0.4765, 0.8123], ["Zn", 0.3839, 0.5519, 0.7287], ["O", 0.5922, 0.3481, 0.6635], ["Ti", 0.0978, 0.8545, 0.846], ["O", 0.8258, 0.8952, 0.648], ["O", 0.9422, 0.2019, 0.8872], ["O", 0.1788, 0.164, 0.8717], ["O", 0.4422, 0.9924, 0.7952], ["Zn", 0.3113, 0.4652, 0.8952], ["Zn", 0.8186, 0.9985, 0.5001], ["Zn", 0.531, 0.381, 0.5532], ["O", 0.3087, 0.3486, 0.631], ["O", 0.4407, 0.2217, 0.5589], ["O", 0.224, 0.5028, 0.5434], ["O", 0.5976, 0.9025, 0.7016], ["O", 0.5133, 0.9808, 0.595], ["O", 0.95, 0.61, 0.72], ["Zn", 0.5711, 0.4169, 0.8252], ["O", 0.3048, 0.6144, 0.8569], ["Ti", 0.4123, 0.6412, 0.8112], ["Ti", 0.056, 0.2867, 0.8472], ["O", 0.9353, 0.4304, 0.555], ["Zn", 0.3463, 0.8645, 0.9191], ["Zn", 0.1237, 0.1118, 0.7516], ["O", 0.6354, 0.6386, 0.4559], ["Ti", 0.5447, 0.0, 0.6535], ["O", 0.2293, 0.7489, 0.5956], ["O", 0.2578, 0.9781, 0.538], ["O", 0.9058, 0.1892, 0.6256], ["Zn", 0.1332, 0.8682, 0.5106], ["Zn", 0.0626, 0.5484, 0.5309], ["Ti", 0.9843, 0.2364, 0.6816], ["O", 0.2527, 0.5288, 0.7814], ["O", 0.7535, 0.4248, 0.7648], ["O", 0.4822, 0.2568, 0.9503], ["O", 0.9388, 0.8624, 0.8173], ["O", 0.9167, 0.4712, 0.8894], ["O", 0.9547, 0.3048, 0.9652], ["O", 0.1085, 0.129, 0.9843], ["O", 0.3075, 0.256, 0.4808], ["O", 0.495, 0.5213, 0.784], ["O", 0.4498, 0.7414, 0.5446], ["Zn", 0.3554, 0.1866, 0.6134], ["Zn", 0.0376, 0.332, 0.593], ["O", 0.7974, 0.9687, 0.9576], ["O", 0.9418, 0.7591, 0.9507], ["Zn", 0.9444, 0.6374, 0.9049], ["O", 0.8703, 0.8453, 0.738], ["O", 0.2359, 0.9923, 0.7242], ["O", 0.8747, 0.3792, 0.454], ["O", 0.5608, 0.5227, 0.5919], ["Ti", 0.1528, 0.5743, 0.8259], ["O", 0.763, 0.0206, 0.5586], ["O", 0.6171, 0.6284, 0.9865], ["O", 0.7652, 0.6535, 0.5511], ["O", 0.9929, 0.9669, 0.4843], ["O", 0.0312, 0.7468, 0.5426], ["O", 0.2173, 0.0787, 0.629], ["O", 0.0797, 0.6996, 0.8683], ["O", 0.9985, 0.9569, 0.5905], ["O", 0.4581, 0.381, 0.8743], ["O", 0.2786, 0.4613, 0.9537], ["O", 0.1145, 0.6217, 0.9839], ["Ti", 0.7336, 0.2822, 0.6337], ["O", 0.441, 0.1127, 0.871], ["O", 0.165, 0.992, 0.8047], ["O", 0.1228, 0.7439, 0.7893], ["O", 0.1328, 0.2341, 0.5571], ["O", 0.3788, 0.8819, 0.4481], ["O", 0.1073, 0.8509, 0.662], ["Ti", 0.8492, 0.3552, 0.9232], ["Ti", 0.8447, 0.0209, 0.6099], ["Zn", 0.2482, 0.3427, 0.7721], ["Zn", 0.4764, 0.2624, 0.7014], ["Zn", 0.9642, 0.9184, 0.6896], ["O", 0.6308, 0.1193, 0.9908], ["O", 0.3494, 0.3728, 0.7202], ["O", 0.518, 0.0497, 0.4858], ["O", 0.1368, 0.268, 0.7103], ["Ti", 0.8537, 0.9016, 0.908], ["O", 0.6892, 0.2791, 0.5742], ["Zn", 0.8252, 0.3122, 0.5314], ["O", 0.982, 0.5849, 0.4781], ["O", 0.985, 0.0853, 0.7082], ["Zn", 0.5991, 0.1083, 0.5606]]}, "structure_after_r2scan": {"lattice_angstrom": [[10.88, 0.0, 0.0], [0.0, 10.88, 0.0], [0.0, 0.0, 31.07]], "sites_fractional": [["Si", 0.035, 0.0142, 0.4351], ["Si", 0.2337, 0.2292, 0.4353], ["Si", 0.9629, 0.4906, 0.4365], ["Si", 0.2852, 0.7674, 0.4356], ["Si", 0.4823, 0.9873, 0.44], ["Si", 0.7892, 0.2537, 0.4379], ["Si", 0.5361, 0.5193, 0.4471], ["Si", 0.7266, 0.7416, 0.4351], ["Si", 0.1238, 0.3841, 0.3984], ["Si", 0.3768, 0.1249, 0.3931], ["Si", 0.1351, 0.8677, 0.393], ["Si", 0.3903, 0.6166, 0.3976], ["Si", 0.6302, 0.3676, 0.4011], ["Si", 0.8872, 0.1179, 0.3922], ["Si", 0.6209, 0.8825, 0.3941], ["Si", 0.8641, 0.6277, 0.3913], ["Si", 0.0061, 0.2551, 0.3505], ["Si", 0.2522, 0.9998, 0.3491], ["Si", 0.9999, 0.7492, 0.3503], ["Si", 0.253, 0.5019, 0.3525], ["Si", 0.5034, 0.2528, 0.352], ["Si", 0.7511, 0.0007, 0.3502], ["Si", 0.5007, 0.7499, 0.3506], ["Si", 0.7435, 0.4944, 0.3505], ["Si", 0.125, 0.125, 0.3064], ["Si", 0.375, 0.375, 0.3064], ["Si", 0.125, 0.625, 0.3064], ["Si", 0.375, 0.875, 0.3064], ["Si", 0.625, 0.125, 0.3064], ["Si", 0.875, 0.375, 0.3064], ["Si", 0.625, 0.625, 0.3064], ["Si", 0.875, 0.875, 0.3064], ["Si", 0.0, 0.0, 0.2626], ["Si", 0.25, 0.25, 0.2626], ["Si", 0.0, 0.5, 0.2626], ["Si", 0.25, 0.75, 0.2626], ["Si", 0.5, 0.0, 0.2626], ["Si", 0.75, 0.25, 0.2626], ["Si", 0.5, 0.5, 0.2626], ["Si", 0.75, 0.75, 0.2626], ["Si", 0.125, 0.375, 0.2188], ["Si", 0.375, 0.125, 0.2188], ["Si", 0.125, 0.875, 0.2188], ["Si", 0.375, 0.625, 0.2188], ["Si", 0.625, 0.375, 0.2188], ["Si", 0.875, 0.125, 0.2188], ["Si", 0.625, 0.875, 0.2188], ["Si", 0.875, 0.625, 0.2188], ["Si", 0.0, 0.25, 0.1751], ["Si", 0.25, 0.0, 0.1751], ["Si", 0.0, 0.75, 0.1751], ["Si", 0.25, 0.5, 0.1751], ["Si", 0.5, 0.25, 0.1751], ["Si", 0.75, 0.0, 0.1751], ["Si", 0.5, 0.75, 0.1751], ["Si", 0.75, 0.5, 0.1751], ["Si", 0.125, 0.125, 0.1313], ["Si", 0.375, 0.375, 0.1313], ["Si", 0.125, 0.625, 0.1313], ["Si", 0.375, 0.875, 0.1313], ["Si", 0.625, 0.125, 0.1313], ["Si", 0.875, 0.375, 0.1313], ["Si", 0.625, 0.625, 0.1313], ["Si", 0.875, 0.875, 0.1313], ["Si", 0.9991, 0.998, 0.0878], ["Si", 0.2532, 0.2515, 0.0868], ["Si", 0.9988, 0.4994, 0.0871], ["Si", 0.2482, 0.7529, 0.0859], ["Si", 0.4972, 0.9997, 0.0861], ["Si", 0.7469, 0.2549, 0.088], ["Si", 0.4936, 0.5012, 0.0864], ["Si", 0.7503, 0.7514, 0.0873], ["Si", 0.132, 0.3812, 0.0437], ["Si", 0.3726, 0.1258, 0.0402], ["Si", 0.1176, 0.8743, 0.0406], ["Si", 0.3703, 0.6275, 0.0411], ["Si", 0.6177, 0.3739, 0.0425], ["Si", 0.8738, 0.1276, 0.0468], ["Si", 0.6233, 0.8728, 0.0429], ["Si", 0.8719, 0.6235, 0.0429], ["Si", 0.0147, 0.2397, 0.0062], ["Si", 0.2168, 0.027, 0.9992], ["Si", 0.0134, 0.7237, 0.9972], ["Si", 0.2297, 0.5221, 0.9953], ["Si", 0.5273, 0.2212, 0.9974], ["Si", 0.7371, 0.0174, 0.0037], ["Si", 0.5134, 0.7348, 0.998], ["Si", 0.7168, 0.5261, 0.0019], ["O", 0.0081, 0.5362, 0.8021], ["O", 0.7085, 0.5324, 0.8493], ["O", 0.6381, 0.2331, 0.832], ["O", 0.4456, 0.1013, 0.6677], ["Zn", 0.5414, 0.8716, 0.7567], ["Ti", 0.603, 0.4982, 0.6456], ["O", 0.8216, 0.6537, 0.7958], ["O", 0.2268, 0.5509, 0.6765], ["O", 0.6918, 0.8543, 0.7976], ["O", 0.7789, 0.4191, 0.6273], ["O", 0.3566, 0.2025, 0.7985], ["Zn", 0.255, 0.3212, 0.5374], ["O", 0.9849, 0.6418, 0.6193], ["Zn", 0.3549, 0.1012, 0.5105], ["O", 0.2739, 0.9039, 0.8673], ["O", 0.469, 0.5743, 0.6705], ["Ti", 0.541, 0.2487, 0.8919], ["O", 0.8529, 0.3073, 0.707], ["O", 0.7992, 0.7588, 0.8847], ["Ti", 0.7068, 0.7068, 0.8385], ["Zn", 0.7373, 0.7712, 0.6868], ["O", 0.7662, 0.4679, 0.9566], ["O", 0.5421, 0.7141, 0.8418], ["O", 0.4599, 0.7904, 0.9542], ["O", 0.8985, 0.3121, 0.8266], ["O", 0.7804, 0.1811, 0.4852], ["Zn", 0.3357, 0.6723, 0.6444], ["O", 0.1661, 0.4192, 0.8568], ["Ti", 0.2264, 0.3756, 0.6721], ["Ti", 0.0686, 0.7775, 0.6007], ["Zn", 0.1018, 0.0849, 0.9186], ["Ti", 0.8092, 0.169, 0.8547], ["O", 0.5892, 0.1927, 0.7487], ["Zn", 0.8103, 0.4882, 0.7157], ["Zn", 0.2619, 0.862, 0.7646], ["Zn", 0.1324, 0.0535, 0.5717], ["O", 0.1136, 0.2429, 0.792], ["Zn", 0.764, 0.2422, 0.7575], ["Zn", 0.3737, 0.8632, 0.5676], ["Zn", 0.6036, 0.6574, 0.5491], ["Zn", 0.0518, 0.5677, 0.6691], ["Ti", 0.5125, 0.143, 0.7983], ["O", 0.2309, 0.7173, 0.4812], ["O", 0.4012, 0.7519, 0.7643], ["O", 0.6849, 0.0842, 0.6364], ["O", 0.7914, 0.0129, 0.874], ["O", 0.7157, 0.5984, 0.6794], ["O", 0.8177, 0.1009, 0.7928], ["O", 0.026, 0.9348, 0.8926], ["Zn", 0.8525, 0.5437, 0.5917], ["O", 0.4915, 0.4796, 0.4959], ["O", 0.0503, 0.3796, 0.6498], ["O", 0.1292, 0.1256, 0.4469], ["Ti", 0.9704, 0.6931, 0.7681], ["Zn", 0.8819, 0.7059, 0.511], ["O", 0.3911, 0.8492, 0.6573], ["Ti", 0.3, 0.0646, 0.8408], ["Zn", 0.3425, 0.6087, 0.5203], ["Ti", 0.2482, 0.934, 0.6651], ["O", 0.7871, 0.8183, 0.4755], ["O", 0.2465, 0.9885, 0.9498], ["O", 0.7284, 0.2609, 0.9022], ["Ti", 0.832, 0.9324, 0.7839], ["Ti", 0.8503, 0.4786, 0.8195], ["Zn", 0.3956, 0.5332, 0.726], ["O", 0.5895, 0.3272, 0.6579], ["Ti", 0.1088, 0.8558, 0.8461], ["O", 0.8272, 0.8794, 0.6457], ["O", 0.9624, 0.1929, 0.8866], ["O", 0.193, 0.1613, 0.8704], ["O", 0.4598, 0.9878, 0.7947], ["Zn", 0.3278, 0.4668, 0.8945], ["Zn", 0.8251, 0.9901, 0.498], ["Zn", 0.5249, 0.3711, 0.5493], ["O", 0.3041, 0.3279, 0.627], ["O", 0.4314, 0.2153, 0.5561], ["O", 0.232, 0.4913, 0.5417], ["O", 0.6093, 0.8907, 0.6995], ["O", 0.5057, 0.97, 0.5916], ["O", 0.96, 0.598, 0.7207], ["Zn", 0.5954, 0.4153, 0.8187], ["O", 0.3177, 0.6117, 0.8537], ["Ti", 0.4265, 0.6407, 0.8084], ["Ti", 0.0715, 0.2814, 0.8454], ["O", 0.9376, 0.4207, 0.5529], ["Zn", 0.3477, 0.8685, 0.9213], ["Zn", 0.1289, 0.104, 0.7491], ["O", 0.636, 0.633, 0.4555], ["Ti", 0.543, 0.9797, 0.651], ["O", 0.2349, 0.7546, 0.5983], ["O", 0.255, 0.9678, 0.5342], ["O", 0.8979, 0.1803, 0.6254], ["Zn", 0.1355, 0.8523, 0.5075], ["Zn", 0.0726, 0.5417, 0.5299], ["Ti", 0.9809, 0.2318, 0.6821], ["O", 0.2617, 0.52, 0.7779], ["O", 0.7561, 0.422, 0.7731], ["O", 0.4915, 0.2612, 0.9482], ["O", 0.9517, 0.8658, 0.8147], ["O", 0.9223, 0.4783, 0.8865], ["O", 0.9566, 0.308, 0.9644], ["O", 0.107, 0.1319, 0.9839], ["O", 0.3031, 0.254, 0.4808], ["O", 0.5066, 0.52, 0.7801], ["O", 0.4525, 0.7254, 0.5423], ["Zn", 0.3654, 0.1667, 0.6126], ["Zn", 0.0278, 0.3163, 0.5926], ["O", 0.8087, 0.9659, 0.9608], ["O", 0.9511, 0.76, 0.9505], ["Zn", 0.961, 0.6405, 0.9048], ["O", 0.8788, 0.8315, 0.7356], ["O", 0.238, 0.9838, 0.7209], ["O", 0.8747, 0.3738, 0.4537], ["O", 0.5633, 0.5075, 0.5893], ["Ti", 0.1683, 0.569, 0.8237], ["O", 0.7623, 0.0054, 0.5559], ["O", 0.6183, 0.6303, 0.9866], ["O", 0.7697, 0.6478, 0.5529], ["O", 0.9974, 0.9583, 0.4826], ["O", 0.0367, 0.7372, 0.5424], ["O", 0.2302, 0.0532, 0.6255], ["O", 0.0922, 0.6987, 0.8661], ["O", 0.9987, 0.9468, 0.5906], ["O", 0.4726, 0.384, 0.8702], ["O", 0.2845, 0.4669, 0.952], ["O", 0.1191, 0.6223, 0.9832], ["Ti", 0.7248, 0.2616, 0.6247], ["O", 0.4546, 0.1165, 0.8684], ["O", 0.179, 0.9881, 0.8033], ["O", 0.1335, 0.7387, 0.7867], ["O", 0.123, 0.2192, 0.5562], ["O", 0.3803, 0.8788, 0.4487], ["O", 0.105, 0.8378, 0.6626], ["Ti", 0.853, 0.3656, 0.9236], ["Ti", 0.8399, 0.0066, 0.6081], ["Zn", 0.2605, 0.3337, 0.7705], ["Zn", 0.4872, 0.2457, 0.7016], ["Zn", 0.964, 0.9145, 0.6874], ["O", 0.6338, 0.1173, 0.9881], ["O", 0.3547, 0.356, 0.7168], ["O", 0.5175, 0.0436, 0.4877], ["O", 0.1396, 0.2527, 0.7067], ["Ti", 0.8641, 0.8991, 0.9111], ["O", 0.6823, 0.2617, 0.5668], ["Zn", 0.8291, 0.3063, 0.5271], ["O", 0.9841, 0.577, 0.4784], ["O", 0.9782, 0.0788, 0.7092], ["Zn", 0.5923, 0.082, 0.5501]]}, "definitions": "The barrier for holes is the channel's valence edge less the insulator's, and that for electrons is the insulator's conduction edge less the channel's. By our own rule, the glass's valence edge passes over one filled level for every 20 anions, which in oxides usually puts it 0.2 to 0.7 eV under the highest, and with nitrogen can put it further. Its conduction edge passes over up to as many empty levels that are spread over fewer than ten atoms.", "run_times": ["r²SCAN and HSE06 on the channel's crystal in our DFT code (8 atoms): 26 s on 16 vCPUs (Intel Xeon).", "melt, quench and vibrations of the glass with PET-MAD, 6 runs (120 atoms): 2,623 to 2,769 s each on 4 vCPUs (AMD EPYC).", "r²SCAN relaxation of the glass in our DFT code, 6 runs (120 atoms): 228 to 1,535 s each on 16 vCPUs (AMD EPYC, Intel Xeon).", "levels of the glass in our DFT code, once with HSE06 and twice with dielectric-dependent PBE0, 6 runs (120 atoms): 412 to 1,030 s each on 16 vCPUs (AMD EPYC, Intel Xeon).", "melt and quench of the insulator on the channel with PET-MAD, 10 runs (236 atoms): 575 to 1,699 s each on 16 vCPUs (AMD EPYC, Intel Xeon).", "r²SCAN relaxation of the stack in our DFT code, 10 runs (236 atoms): 108 to 435 s each on 16 vCPUs (AMD EPYC, Intel Xeon)."]}